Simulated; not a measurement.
{"formula": "RbAuSiH6", "space_group": "P1", "property": "effective masses", "method": {"name": "r²SCAN without spin–orbit coupling or phonons, as the bare bands' conductivity masses, averaged over each edge's carriers at 300 K", "program": "The DFT code and BoltzTraP2 26.3.1", "known_error": "We have no test on bands as narrow as its holes', whose masses depend strongly on the functional, and whose real carriers often hop as small polarons, while in our tests the electrons' masses of 12 semiconductors were 8% off HSE06's."}, "notes": ["A carrier's mass is the harmonic mean over directions.", "The distance to the next band is the least at one k-point, among the states within 0.1 eV of the edge.", "Spin–orbit coupling on its heavy atoms can change the masses markedly.", "Coordinates of k are in the reciprocal axes of the conventional cell.", "The remaining notes are on the crystal's structure and ground state.", "The gap in r²SCAN is typically 20 to 30% too narrow, by our tests.", "With spin–orbit coupling a gap in r²SCAN is usually too narrow, so it needn't be nearer the real one than the gap without."], "structure": {"cell": {"a": 4.567, "b": 4.848, "c": 6.838, "alpha": 76.48, "beta": 73.83, "gamma": 85.25}, "sites": [["Rb", "1a", 0, 0, 0], ["Au", "1a", 0.3476, 0.3443, 0.2581], ["Si", "1a", 0.7303, 0.623, 0.6208], ["H", "1a", 0.0133, 0.5903, 0.6909], ["H", "1a", 0.125, 0.1191, 0.4466], ["H", "1a", 0.5705, 0.5656, 0.064], ["H", "1a", 0.5572, 0.3568, 0.7136], ["H", "1a", 0.5466, 0.8624, 0.6959], ["H", "1a", 0.7971, 0.6762, 0.3921]], "relaxed_in": "r²SCAN", "starting_structure": "a calculated one from the Alexandria database"}, "values": {"electron_mass_mₑ": 0.83, "electron_masses_by_direction_mₑ": {"at 23° from [101]": 0.46, "at 18° from the normal to the ac plane": 1.4, "at 16° from [10−1]": 1.4}, "electron_density_of_states_mass_mₑ": 1.6, "effective_density_of_conduction_states_at_300_K_per_cm3": 4.9e+19, "conduction_bottom_at": "near k = (0.43, 0.05, 0.17)", "distance_to_the_next_conduction_band_eV": 0.53, "hole_mass_mₑ": 6.2, "hole_masses_by_direction_mₑ": {"at 5° from [11−1]": 4.5, "at 19° from [1−10]": 5.7, "at 8° from [101]": 11}, "hole_density_of_states_mass_mₑ": 10, "effective_density_of_valence_states_at_300_K_per_cm3": 8.3e+20, "valence_top_at": "near k = (0.23, 0.2, −0.15)", "distance_to_the_next_valence_band_eV": 0.17}, "ground_state": {"method": "r²SCAN", "program": "dft", "energy_above_hull_meV_per_atom": 46, "magnetic_order": "none"}, "run_times": {"this_property": ["r²SCAN single point with band energies, 5 runs (9 atoms, 72 k-points): from 4 s (bands at 294 k-points) to 15 s (bands at 253 k-points) on 16 vCPUs, summing to 41 s.", "r²SCAN single point with band energies (9 atoms, 72 k-points, bands at 2 k-points): 10 s on 4 vCPUs (Intel Xeon).", "BoltzTraP2, band interpolation and Boltzmann transport (9 atoms, 4 bands, 719 irreducible k-points): 13 s on 4 vCPUs (AMD EPYC).", "Together these used 12 vCPU-minutes."]}}